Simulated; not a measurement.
{"formula": "Ti5In", "space_group": "P-62m", "property": "magnetic ground state among collinear orders", "method": {"name": "r²SCAN", "program": "dft", "known_error": "On metals with no moment on V to Ni or in an f shell in our tests, it told rightly whether a magnet has a net moment or is an antiferromagnet in 4 of 7, gave moments to 7 of 18 that have no magnetic order, and made weak magnets' moments several times too large. Its competing phases and elements may have used any of our builds. Put on one zero, their energies agreed within 0.13 meV per atom in nine of ten, but about one magnetic run in fifty ended in another state."}, "notes": ["The moments are spins alone, and a site's is that within a sphere whose radius is about 0.4 of its atom's shortest bond.", "A label such as Ti1 counts that element's sites, in the structure's order.", "The polarisation is averaged over about 0.1 eV."], "caution": "Some of these results are doubtful; see the notes after them.", "values": {"magnetic_order": "ferrimagnetic", "kind_of_order_is_decided_in_this_method": false, "net_moment_μB_per_formula_unit": 0.06, "magnetisation_T": 0.006, "site_moments_μB": {"Ti1": -0.03, "Ti2": [0.37, -0.63]}, "spin_polarisation_at_fermi_level_percent": 9, "list_of_orders": [{"order": "spins opposed in 2/3 of the Ti2–Ti2 pairs at 2.91 Å and 2/3 at 5.10 Å (0.3 μB on Ti)", "energy_meV_per_magnetic_atom": -2.4}, {"order": "the ground state's order (spins opposed in 2/3 of the Ti2–Ti2 pairs at 2.91 Å and none at 5.10 Å)", "energy_meV_per_magnetic_atom": -2.2}, {"order": "no moments", "energy_meV_per_magnetic_atom": 0}]}, "structure": {"cell": {"a": 5.105, "c": 4.766}, "sites": [["Ti", "2c", "1/3", "2/3", 0], ["Ti", "3g", 0.3293, 0, 0.5], ["In", "1a", 0, 0, 0]], "relaxed_in": "r²SCAN", "starting_structure": "a calculated one from the Open Quantum Materials Database"}, "ground_state": {"method": "r²SCAN", "program": "dft", "energy_above_hull_meV_per_atom": 53}, "notes_on_the_results": {"notes": ["By their coarse meshes of k-points, the list's energies can be several meV off.", "Another structure of this formula, one from Alexandria in space group Cmmm, lies 46 meV per atom below the crystal.", "The magnetic order is undecided, since the lowest states are too close to rank with confidence. The values are for one of them. Spins are opposed in 2/3 of the Ti2–Ti2 pairs at 2.91 Å and in 2/3 at 2.97 Å. DFT often gives a metal weak moments that the real one lacks, so this one's may not be real.", "No state is clearly lower than this one, of those found from ten collinear starts. The list's distances and energies, per magnetic atom, are from rougher runs with fewer k-points, on the structure relaxed from parallel spins. With the two compared states relaxed and with the full k-points, this state lies 3.2 meV per magnetic atom below the state without moments. The atoms that count as magnetic here are 3/5 of the Ti."]}}